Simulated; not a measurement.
{"material": "amorphous SiO₂/largely crystalline HfO₂ with an oxide layer of 75% Tb and 25% Y", "family": "dipole layers between amorphous silica and largely crystalline hafnia", "design": {"dopant": "Tb", "codopant": "Y", "share": 25}, "added_cations_1e14_per_cm2": {"Tb": 5.44, "Y": 1.81}, "method": "Learned potentials made this structure. NEP89 quenched the two films, and PET-MAD relaxed them, and then, with every mass set to 25 u, melted the middle of the stack at 5000 K, held it at 3200 K for 4.5 ps, cooled it to 1400 K in 9 ps and then to 100 K, and relaxed it. r²SCAN in our DFT code at 500 eV (PAW, Γ point, dipole correction) then relaxed it for up to 12 steps, towards 0.12 eV/Å. Atoms tagged 0 stayed where the potentials put them, and those tagged 2 moved as one body. The undoped stacks' and crystalline oxides' values were calculated beforehand in our DFT code, with the same PAW files. A threshold shift is the vacuum step of a blank, which is the same stack with a layer of HfO₂, less this stack's. The learned potential is poor for open 4f shells, so it melted Y in place of Tb, and only the DFT relaxation tells the two apart. There Tb is trivalent, with its 4f electrons held in the core, so their levels are left out of the gap.", "check_against_measurements": "This method missed its check: for six elements, differences between mean shifts were 0.32 V off, where 0.25 was allowed and predicting no change gives 0.44. That supports a large change's direction, and not its size. The other quantities are unchecked. No measured shift was compared for Tb. Measured with Y alone, in other stacks: −0.14 V for 0.1 nm of its oxide, and −0.22 V for 0.7 nm (Zheng et al., IEEE Transactions on Electron Devices, 2022).", "limits": "There is no silicon channel, gate metal or fixed charge, and the layer was put at the interface by hand. The potentials have no explicit long-range electrostatics. PET-MAD's energies favour large dipoles more than r²SCAN's do, so it probably exaggerates differences between layers. The slab's free faces can set its gap. The melt's height is fixed by an assumed volume for each oxide, which the added thickness mostly repeats.", "note": "This is one small glass. Its step scatters from glass to glass by 0.6 to 1.2 V, depending on the layer, so only the mean of many is a prediction. A state's shares are as our DFT code divides it among the atoms, and another division would give other shares.", "caution": "Some of these results are doubtful; see the notes after them.", "zero_of_the_shifts": "The blank only adds HfO₂ to HfO₂, which should shift nothing, yet its vacuum step lies 0.26 ± 0.05 V from that of the stack with no layer, for an unknown cause. So the zero of these shifts is unsure by about that much, and those from the blank were mostly more negative than the measured ones.", "threshold_shift_of_all_cells_V": {"mean": -0.45, "standard_error": 0.07, "cells": 126, "mean_from_the_stack_with_no_layer": -0.193}, "r2SCAN": {"vacuum_step_hafnia_less_silica_eV": -0.541, "slab_gap_eV": 4.04, "highest_filled_state_shares": {"Si": 0.0, "O": 0.95, "Hf": 0.04, "Tb": 0.0, "Y": 0.0}, "lowest_empty_state_shares": {"Si": 0.06, "O": 0.58, "Hf": 0.05, "Tb": 0.28, "Y": 0.03}, "threshold_shift_V": -1.861, "largest_force_left_eV_per_angstrom": 0.062, "dopants": {"Tb": {"effective_coordination_number": 5.22, "oxygen_bond_angstrom": 2.259, "share_of_its_oxygens_on_Si": 0.37, "share_of_its_oxygens_on_Hf": 0.73}, "Y": {"effective_coordination_number": 4.38, "oxygen_bond_angstrom": 2.206, "share_of_its_oxygens_on_Si": 0.56, "share_of_its_oxygens_on_Hf": 0.44}}, "Si_O_Si_bridges": 42, "oxygens_on_one_Si": 12, "O_O_bonds": 0}, "structure_from_the_learned_potentials": {"cell_angstrom": [10.5, 10.5, 29.0], "elements": "Si O O O O O Si Si Si O O Si O O O O Si O Si O O Si Si O O O Si O O Si O O Si Si O Si O Si O O Si Si Si O O O O O Si O O O O O O O O O Si O O O Si O Si O Si O O O Si O Hf Hf Hf O O O O O O O O O O O O Hf Hf Hf O O Hf Hf Hf O Hf Hf O Hf Hf O O O O O Hf O O O Hf Hf O Hf O O O Hf O Hf O O O O O O O O Hf O O O O O O Hf Hf Hf O Hf O O O O O O Tb O O O O O Y Tb Tb Y O Tb O Tb Tb O O O", "tags": "11100010111010010101100000010100011110001100100101010010101101101001010122221122211221111112112221212121112211112111221221111222221221212221112211111111111111111111", "positions_angstrom": [[9.405, 6.065, 11.186], [8.886, 5.212, 9.898], [5.01, 9.681, 10.233], [1.648, 9.165, 5.62], [3.771, 7.743, 5.242], [7.476, 1.032, 5.883], [9.876, 3.661, 12.661], [8.667, 5.42, 8.296], [6.996, 3.304, 12.467], [2.434, 9.439, 11.243], [6.175, 3.721, 11.077], [5.131, 8.196, 6.029], [0.99, 8.715, 15.378], [7.151, 5.95, 8.176], [3.136, 3.356, 7.185], [8.0, 9.827, 12.532], [9.757, 3.975, 6.274], [9.316, 5.231, 12.641], [4.71, 3.02, 7.157], [4.275, 2.054, 11.242], [1.817, 4.361, 9.342], [0.182, 9.459, 6.236], [2.316, 7.725, 5.938], [6.136, 0.165, 7.905], [9.752, 8.157, 5.899], [8.655, 4.036, 7.462], [6.038, 0.501, 6.346], [0.816, 0.159, 12.919], [9.465, 2.635, 5.469], [1.467, 4.827, 10.86], [4.958, 1.707, 6.219], [1.26, 6.576, 5.519], [10.224, 6.617, 6.084], [3.906, 8.69, 10.98], [10.13, 2.918, 14.045], [5.49, 2.463, 10.223], [2.159, 6.584, 16.292], [5.891, 5.716, 7.187], [1.317, 1.88, 8.487], [0.708, 3.971, 6.991], [6.348, 10.303, 9.5], [4.607, 1.804, 12.846], [0.189, 0.71, 8.646], [9.818, 6.382, 7.655], [10.177, 8.923, 11.29], [0.458, 9.828, 7.812], [9.933, 0.17, 5.52], [6.57, 1.263, 10.192], [9.016, 1.282, 6.236], [0.555, 3.629, 11.559], [6.062, 6.858, 6.013], [0.335, 0.507, 10.246], [9.345, 1.273, 7.857], [4.539, 5.926, 8.079], [3.552, 7.531, 9.906], [2.402, 7.455, 7.548], [8.368, 7.302, 11.392], [9.585, 5.311, 5.346], [0.899, 9.999, 11.418], [2.798, 5.08, 11.67], [4.741, 8.423, 7.6], [4.615, 7.966, 12.239], [0.762, 7.449, 16.3], [5.104, 2.772, 8.702], [8.536, 8.939, 11.28], [5.697, 9.625, 5.523], [1.774, 3.389, 8.056], [0.507, 6.176, 10.91], [5.662, 4.224, 6.588], [6.762, 4.565, 13.458], [3.788, 7.325, 8.355], [7.68, 9.421, 9.932], [4.344, 4.552, 23.318], [7.844, 9.804, 23.336], [6.094, 1.888, 22.221], [7.844, 0.772, 21.944], [2.574, 7.527, 20.11], [0.632, 7.663, 17.981], [6.096, 8.51, 23.705], [4.345, 3.299, 21.733], [7.848, 8.554, 21.751], [7.869, 5.04, 17.909], [6.097, 6.308, 16.219], [6.092, 5.699, 23.751], [6.091, 0.453, 23.757], [6.054, 4.66, 19.71], [6.025, 2.14, 20.085], [4.168, 6.958, 15.962], [4.332, 8.872, 19.619], [6.125, 6.141, 18.308], [6.137, 7.389, 19.995], [4.344, 0.772, 21.936], [9.526, 6.147, 18.425], [0.765, 3.566, 19.625], [4.344, 9.806, 23.333], [0.844, 0.773, 21.937], [0.844, 4.553, 23.324], [7.832, 3.53, 19.581], [4.347, 8.552, 21.75], [6.068, 0.924, 18.461], [7.843, 4.552, 23.322], [4.467, 2.334, 17.906], [2.594, 0.456, 23.754], [6.273, 1.931, 13.01], [3.96, 5.346, 14.813], [2.593, 4.568, 19.938], [2.596, 7.142, 22.23], [9.591, 3.26, 23.697], [9.578, 2.209, 20.033], [2.748, 1.312, 16.08], [4.3, 3.54, 19.595], [0.857, 8.964, 19.622], [9.597, 8.512, 23.707], [7.854, 8.837, 19.65], [7.862, 7.645, 17.924], [4.381, 10.282, 18.082], [7.845, 6.027, 21.938], [9.594, 1.89, 22.225], [4.391, 7.513, 18.0], [9.596, 7.143, 22.232], [2.596, 5.701, 23.751], [2.623, 9.985, 19.857], [9.58, 9.936, 19.75], [9.546, 7.399, 20.056], [2.728, 2.086, 20.014], [2.596, 3.26, 23.689], [0.84, 3.3, 21.739], [9.595, 0.455, 23.758], [2.594, 1.889, 22.22], [7.844, 3.3, 21.736], [4.266, 4.915, 17.765], [9.594, 5.7, 23.751], [0.846, 6.025, 21.937], [0.67, 5.014, 18.145], [0.845, 8.551, 21.75], [7.904, 9.218, 16.19], [0.844, 9.807, 23.332], [6.095, 7.143, 22.23], [6.093, 3.258, 23.69], [2.597, 0.932, 18.266], [9.473, 4.711, 19.893], [7.674, 2.237, 18.059], [4.346, 6.025, 21.933], [2.594, 8.513, 23.704], [7.679, 10.171, 18.006], [6.101, 9.959, 19.931], [2.496, 6.134, 18.507], [6.468, 10.254, 15.506], [9.839, 6.616, 16.119], [4.198, 0.338, 13.327], [8.52, 2.804, 12.16], [9.282, 0.078, 15.741], [5.88, 9.302, 13.659], [7.915, 5.929, 15.062], [2.465, 10.166, 14.705], [4.495, 5.19, 12.807], [1.002, 10.233, 17.992], [9.35, 0.828, 13.747], [0.994, 2.333, 18.07], [3.701, 3.318, 15.98], [9.656, 0.991, 18.095], [4.1, 8.592, 14.94], [4.048, 3.027, 13.73], [7.547, 7.929, 14.619]]}, "structure_after_r2SCAN": {"cell_angstrom": [10.5, 10.5, 29.0], "elements": "Si O O O O O Si Si Si O O Si O O O O Si O Si O O Si Si O O O Si O O Si O O Si Si O Si O Si O O Si Si Si O O O O O Si O O O O O O O O O Si O O O Si O Si O Si O O O Si O Hf Hf Hf O O O O O O O O O O O O Hf Hf Hf O O Hf Hf Hf O Hf Hf O Hf Hf O O O O O Hf O O O Hf Hf O Hf O O O Hf O Hf O O O O O O O O Hf O O O O O O Hf Hf Hf O Hf O O O O O O Tb O O O O O Y Tb Tb Y O Tb O Tb Tb O O O", "tags": "11100010111010010101100000010100011110001100100101010010101101101001010122221122211221111112112221212121112211112111221221111222221221212221112211111111111111111111", "positions_angstrom": [[9.422, 6.109, 11.145], [8.9, 5.208, 9.887], [5.031, 9.7, 10.241], [1.648, 9.165, 5.62], [3.771, 7.743, 5.242], [7.476, 1.032, 5.883], [9.894, 3.757, 12.646], [8.667, 5.42, 8.296], [6.994, 3.412, 12.398], [2.428, 9.475, 11.193], [6.237, 3.787, 10.969], [5.131, 8.196, 6.029], [0.798, 8.902, 15.06], [7.151, 5.95, 8.176], [3.136, 3.356, 7.185], [7.979, 9.897, 12.389], [9.757, 3.975, 6.274], [9.339, 5.318, 12.61], [4.71, 3.02, 7.157], [4.28, 2.157, 11.166], [1.795, 4.384, 9.307], [0.182, 9.459, 6.236], [2.316, 7.725, 5.938], [6.136, 0.165, 7.905], [9.752, 8.157, 5.899], [8.655, 4.036, 7.462], [6.038, 0.501, 6.346], [0.798, 0.262, 12.81], [9.465, 2.635, 5.469], [1.476, 4.883, 10.816], [4.958, 1.707, 6.219], [1.26, 6.576, 5.519], [10.224, 6.617, 6.084], [3.889, 8.721, 10.939], [10.154, 2.992, 14.006], [5.535, 2.497, 10.2], [1.952, 6.761, 15.982], [5.891, 5.716, 7.187], [1.317, 1.88, 8.487], [0.708, 3.971, 6.991], [6.367, 10.321, 9.489], [4.582, 1.942, 12.775], [0.189, 0.71, 8.646], [9.818, 6.382, 7.655], [10.189, 8.925, 11.25], [0.458, 9.828, 7.812], [9.933, 0.17, 5.52], [6.595, 1.275, 10.184], [9.016, 1.282, 6.236], [0.581, 3.705, 11.552], [6.062, 6.858, 6.013], [0.282, 0.526, 10.231], [9.345, 1.273, 7.857], [4.539, 5.926, 8.079], [3.53, 7.554, 9.888], [2.402, 7.455, 7.548], [8.363, 7.332, 11.299], [9.585, 5.311, 5.346], [0.89, 10.02, 11.372], [2.843, 5.163, 11.538], [4.741, 8.423, 7.6], [4.6, 7.937, 12.162], [0.582, 7.657, 16.003], [5.104, 2.772, 8.702], [8.545, 8.962, 11.198], [5.697, 9.625, 5.523], [1.774, 3.389, 8.056], [0.517, 6.232, 10.85], [5.662, 4.224, 6.588], [6.739, 4.687, 13.352], [3.788, 7.325, 8.355], [7.706, 9.425, 9.831], [4.142, 4.839, 22.997], [7.643, 10.091, 23.015], [5.892, 2.174, 21.9], [7.642, 1.059, 21.623], [2.369, 7.828, 19.803], [0.455, 7.915, 17.672], [5.894, 8.797, 23.385], [4.144, 3.586, 21.412], [7.646, 8.84, 21.43], [7.687, 5.318, 17.516], [5.87, 6.548, 15.962], [5.89, 5.986, 23.43], [5.889, 0.74, 23.436], [5.878, 4.928, 19.392], [5.839, 2.413, 19.758], [3.958, 7.15, 15.699], [4.133, 9.153, 19.311], [5.918, 6.413, 18.031], [5.946, 7.673, 19.687], [4.142, 1.058, 21.615], [9.339, 6.41, 18.136], [0.568, 3.824, 19.313], [4.142, 10.093, 23.012], [0.642, 1.06, 21.616], [0.642, 4.84, 23.003], [7.634, 3.776, 19.25], [4.145, 8.838, 21.429], [5.87, 1.182, 18.14], [7.641, 4.838, 23.001], [4.271, 2.596, 17.606], [2.392, 0.743, 23.433], [6.255, 2.048, 12.933], [3.806, 5.57, 14.515], [2.395, 4.829, 19.655], [2.394, 7.428, 21.91], [9.389, 3.547, 23.376], [9.371, 2.487, 19.697], [2.557, 1.549, 15.83], [4.107, 3.808, 19.292], [0.677, 9.238, 19.312], [9.395, 8.799, 23.386], [7.663, 9.124, 19.363], [7.672, 7.902, 17.632], [4.186, 10.53, 17.757], [7.643, 6.314, 21.617], [9.392, 2.177, 21.904], [4.194, 7.766, 17.714], [9.394, 7.43, 21.911], [2.394, 5.987, 23.43], [2.434, 10.274, 19.565], [9.401, 10.214, 19.431], [9.353, 7.682, 19.742], [2.533, 2.366, 19.707], [2.394, 3.547, 23.368], [0.638, 3.586, 21.419], [9.394, 0.742, 23.437], [2.392, 2.176, 21.899], [7.642, 3.587, 21.415], [4.065, 5.181, 17.49], [9.392, 5.987, 23.431], [0.644, 6.311, 21.616], [0.468, 5.263, 17.858], [0.643, 8.837, 21.429], [7.752, 9.386, 15.989], [0.642, 10.094, 23.011], [5.893, 7.429, 21.909], [5.891, 3.545, 23.37], [2.411, 1.196, 17.979], [9.245, 4.984, 19.578], [7.454, 2.516, 17.7], [4.144, 6.312, 21.612], [2.392, 8.799, 23.383], [7.491, 10.438, 17.738], [5.895, 10.24, 19.625], [2.298, 6.395, 18.232], [6.321, 10.424, 15.293], [9.676, 6.812, 15.867], [4.146, 0.464, 13.172], [8.528, 2.912, 12.131], [9.137, 0.248, 15.567], [5.814, 9.426, 13.488], [7.75, 6.036, 15.013], [2.374, 10.352, 14.527], [4.552, 5.472, 12.602], [0.842, 10.478, 17.667], [9.303, 0.928, 13.58], [0.828, 2.607, 17.753], [3.41, 3.583, 15.727], [9.475, 1.243, 17.761], [3.97, 8.777, 14.703], [4.025, 3.175, 13.62], [7.407, 8.078, 14.448]]}, "notes_on_the_results": {"known_limit": "Where our DFT code holds a lanthanide's 4f shell in the core, it uses pslibrary's PAW files with an added f projector. That projector was set by agreement with VASP, so a repeat in VASP isn't wholly independent. "}, "run_times": ["melt and quench of 2 cells with the learned potential PET-MAD, 64 runs (164 atoms): 2,499 to 4,549 s each on 4 vCPUs (AMD EPYC, Intel Xeon).", "r²SCAN relaxation in our DFT code, 127 runs (164 atoms): 147 to 1,082 s each on 16 vCPUs (AMD EPYC, Intel Xeon).", "HSE06 single point in our DFT code, 4 runs (164 atoms): 562 to 1,181 s each on 16 vCPUs (AMD EPYC, Intel Xeon)."]}